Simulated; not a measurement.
{"formula": "CsPuVI6", "space_group": "P312", "property": "relaxed structure and formation energy", "method": {"name": "r²SCAN+U (U = 1 eV on Pu and 1 eV on V)", "program": "dft", "known_error": "On 18 oxides and halides of Np and Pu in our tests, each left out of the fit of its elements' energies, it missed measured formation enthalpies by 0.04 eV per atom on average, but, partly against estimated enthalpies, it put some halides 0.05 to 0.27 too low."}, "notes": ["A learned potential took the relaxation's first steps, and DFT finished it. No distortion of lower symmetry was looked for, except any that an order of spins or orbitals brings, so the crystal may be unstable against one.", "The values with spin–orbit coupling rest on a further run, with no atom moved and the spins started along c. All the others leave it out.", "The hull is built from a list of measured and predicted phases of these elements, in the same method. Most of those were relaxed by a learned potential and then loosely by DFT, which in a few left the potential's cell as it was.", "The energies of the metals with a U, and of O₂, F₂ and Cl₂, each have a shift that is fitted to measured formation enthalpies.", "The density takes Pu's mass number as 244.", "The formation energy is relative to bcc Cs, Pu's fitted energy, V's fitted energy and solid I₂.", "Our list of phases has no other structure of this formula, so none was compared.", "The moments on plutonium are the spins alone, without the orbital moment, which opposes the spin and is usually as large or larger. The real moments on plutonium, and their order, may be quite different, or they may vanish. With five 5f electrons plutonium's real moment is about 1 μB at most, and with six it is zero, so a larger spin here doesn't mean a larger real moment.", "Plutonium has no stable isotope, so this crystal is radioactive.", "The formation energy isn't corrected for spin–orbit coupling.", "In our tests on five chlorides and bromides, the gap in r²SCAN with a U was up to 1.5 eV too narrow.", "r²SCAN+U can choose the wrong magnetic order, or give one to a crystal that really has none."], "caution": "Some of these results are doubtful; see the notes after them.", "structure": {"cell": {"a": 7.72, "c": 8.786}, "sites": [["Cs", "1a", 0, 0, 0], ["Pu", "1d", "1/3", "2/3", 0.5], ["V", "1f", "2/3", "1/3", 0.5], ["I", "6l", 0.3711, 0.0216, 0.6939]], "relaxed_in": "r²SCAN+U (U = 1 eV on Pu and 1 eV on V)", "before_relaxation": {"source": "a calculated one from the Alexandria database", "space_group": "P312", "cell": {"a": 7.751, "c": 8.717}, "sites": [["Cs", "1a", 0, 0, 0], ["Pu", "1d", "1/3", "2/3", 0.5], ["V", "1f", "2/3", "1/3", 0.5], ["I", "6l", 0.3788, 0.0275, 0.693]]}}, "values": {"formation_energy_eV_per_atom": -1.303, "energy_above_hull_meV_per_atom": 31, "band_gap_eV": 1.38, "gap_is_direct": true, "least_direct_gap_eV": 1.38, "density_g_per_cm3": 4.35, "volume_Å3_per_atom": 50.39, "magnetic_order": "ferromagnetic", "kind_of_order_is_decided_in_this_method": false, "net_moment_μB_per_formula_unit": 8.0, "band_gap_with_spin_orbit_eV": 1.53, "dimensions_of_bonding": 3, "is_polar": false, "nearest_neighbours_Å": {"V–I": 2.9, "Pu–I": 3.11, "Cs–I": 3.87}, "neighbours": {"Cs": "6 I at 3.87 Å [CsI₆ octahedron, angles 77 to 106°]", "Pu": "6 I at 3.11 Å [PuI₆ octahedron, angles 81 to 94°]", "V": "6 I at 2.90 Å [VI₆ octahedron, angles 88 to 94°]", "I": "1 V at 2.90 Å, 1 Pu at 3.11 Å and 1 Cs at 3.87 Å"}, "lowest_mixture_of_other_formulas": [{"formula": "Cs2PuI5", "space_group": "Pnma", "share_of_atoms": 0.444, "formation_energy_eV_per_atom": -1.673, "structure_is_from": "Alexandria"}, {"formula": "VI2", "space_group": "P-3m1", "share_of_atoms": 0.333, "formation_energy_eV_per_atom": -0.778, "structure_is_from": "the Materials Project"}, {"formula": "PuI3", "space_group": "R-3", "share_of_atoms": 0.222, "formation_energy_eV_per_atom": -1.49, "structure_is_from": "Alexandria"}], "energy_above_that_mixture_meV_per_atom": 31}, "notes_on_the_results": {"notes": ["Through its 6 I, Pu shares edges with 3 V. Through its 6 I, V shares edges with 3 Pu. That count leaves out Cs.", "The magnetic order is undecided, since the lowest states are too close to rank with confidence.", "An order of the f orbitals shifts atoms by up to 0.02 Å, which is averaged out in the structure that is given.", "Occupations of the f and d shells' natural orbitals, out of 1 for each spin, with U = 1 eV on Pu and 1 eV on V: Pu, majority 1.00 × 4, 0.99, 0.09 × 2 and minority 0.04, 0.03 × 2, 0.01 × 3, 0.00; V, majority 0.99 × 3, 0.18 × 2 and minority 0.13 × 2, 0.03 × 3. These 5f orbitals are found without spin–orbit coupling, which would mix them, so the real states are combinations of them.", "The electrons with a U may settle in several states, and this is the lowest that a search found in this cell. The orbitals with a U have less symmetry than the starting structure, and the atoms were free to follow.", "The band gap is direct, at M. Both edges of the gap belong to the majority spin."]}, "run_times": {"relaxation_and_ground_state": ["The learned potential PET-OMat, first guess at the structure, which DFT may not use (9 atoms): 7 s on 4 vCPUs (AMD EPYC).", "r²SCAN+U single point, 18 runs (spin-polarised): from 54 s (9 atoms, 16 k-points, light settings) to 8.5 min (9 atoms, 3×3×3 k-mesh) on 4 vCPUs (Intel Xeon), summing to 38 min.", "r²SCAN+U single point, 4 runs (18 atoms, 12 k-points, spin-polarised, light settings): 29 to 36 s each on 16 vCPUs (Intel Xeon), summing to 2.1 min.", "r²SCAN+U search for the lowest filling of the orbitals, 3 runs (9 atoms, spin-polarised, light settings): from 1.9 min to 9.5 min (both of those: 8 k-points) on 4 vCPUs (Intel Xeon), summing to 16 min.", "r²SCAN+U relaxation (9 atoms, 3×3×3 k-mesh, spin-polarised, 9 steps): 18 min on 4 vCPUs (Intel Xeon).", "r²SCAN+U relaxation, 5 runs (spin-polarised): from 2.4 min (9 atoms, 3×3×3 k-mesh, 3 steps) to 13 min (18 atoms, 54 k-points, 2 steps) on 16 vCPUs (Intel Xeon), summing to 35 min.", "r²SCAN+U single point with band energies, 3 runs (9 atoms, 108 k-points, spin-polarised): from 2.4 min (bands at 66 k-points) to 3.0 min (bands at 15 k-points) on 16 vCPUs (Intel Xeon), summing to 7.8 min.", "r²SCAN+U single point with band energies (9 atoms, 18 k-points, bands at 10 k-points, spin-polarised): 2.8 min on 4 vCPUs (Intel Xeon).", "r²SCAN+U+SOC single point with band energies, 2 runs (9 atoms, 18 k-points): 4.4 min (bands at 10 k-points) and 27 min (with a search for the band edges over many further k-points) on 16 vCPUs (Intel Xeon).", "Together these used 25 vCPU-hours."]}}